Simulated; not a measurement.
{"material": "Pd(111) on LiCl(110) (rock salt structure)", "family": "metal films on oxides and halides", "design": {"metal": "Pd(111)", "substrate": "LiCl(110)"}, "interface": "Pd(111) on LiCl(110) (rock salt structure)", "metal_structure": "fcc", "model": "A clean film on a clean face, at 0 K. It is strained to a common cell with at least six of its atoms to a layer, and never to a smaller one or a multiple of that, even where the two lattices match, so it usually meets the face at many different sites. The work of adhesion is the work to part them, or twice the metal's surface energy if that is less. The contact angle follows from it by the Young–Dupré equation.", "method": "r²SCAN+rVV10 with PAW at 450 eV, in the DFT code. The learned potential PET-MAD searched for the face's reconstruction and the film's placing, and DFT relaxed the lowest that it found, with the ceramic's lower half held and the film's outer layers rigid. There is no dipole correction. Each material's crystal and surface energy, and an insulator's band edges, were calculated once beforehand, and aren't among this design's timed runs.", "check_against_measurements": {"summary": "The work of adhesion was compared with published wetting, mostly read at second hand (Harding 1970, Ogino 1973, Li 1992, Gladkikh 2015, and others). Nearly all is of liquid drops, whose works were divided by 0.78, the median ratio of the liquids' measured tensions to the calculated surface energies. On 46 pairs, changes were 0.73 J/m² off, against 0.84 for predicting none, but changes of substrate alone were no better than predicting none, and Fe, Co and Ni on silica came out about 1 J/m² too low. So the least change is supported only for a change of metal. A single contact angle, fitted to all pairs, does better, at 0.60. Pairs that reacted in the laboratory were left out, though some are allowed here, such as Ti on MgO. The angle was not scored, and the height and the barrier are unchecked. Three pairs that were found later, on Y₂O₃ and BaTiO₃, were missed by 0.4 to 0.6 J/m², and leave those figures nearly as they are. Only 16 of the listed crystals were compared, so the rest are unchecked, as are films of Sb, Bi and compounds.", "properties": {"work of adhesion": {"bar": "missed, with an error in a change of 0.73 J/m² where at most 0.45 was allowed, and 73% of signs right where 80% were needed", "least_change_taken_as_resolved": "0.8 J/m²"}}, "failed": {"a work of adhesion's change between two substrates": "an error in a change of 0.68 J/m², against a bar of 0.45 and 0.60 for predicting no change"}}, "work_of_adhesion_J_per_m2": 0.75, "work_to_part_J_per_m2": 0.75, "work_to_part_before_sides_relax_J_per_m2": 0.81, "work_to_part_by_PET_MAD_J_per_m2": 0.49, "given_back_as_sides_relax_J_per_m2": {"film": 0.01, "ceramic": 0.05}, "contact_angle_degrees": 127, "metal_surface_energy_J_per_m2": 1.89, "ceramic_surface_energy_mean_of_both_faces_J_per_m2": 0.5, "first_layer_above_highest_ceramic_atom_angstrom": 2.45, "first_layer_to_nearest_ceramic_atom": {"Pd–Cl": {"least_angstrom": 2.49, "mean_angstrom": 3.05, "film_atoms": 17, "film_atoms_near_the_least": 7, "near_means_within_angstrom": 0.35}, "Pd–Li": {"least_angstrom": 2.64, "mean_angstrom": 3.06, "film_atoms": 17, "film_atoms_near_the_least": 9, "near_means_within_angstrom": 0.35}}, "in_the_top_angstrom_of_a_cell_of_the_bare_face": "1 Cl and 1 Li", "area_angstrom2": 109.5, "film_principal_strains": [0.0084, -0.0262], "angle_as_laid_between_film_shortest_in_plane_bond_and_face_shortest_repeat_degrees": 19.5, "k_mesh": [4, 2, 1], "electron_barrier_with_HSE06_edges_eV": 4.32, "ceramic_HSE06_gap_on_its_mesh_eV": 7.91, "barrier_range_over_the_middle_atoms_eV": 0.39, "barrier_definition": "The bulk's HSE06 conduction edge, lined up on the electrostatic potential at the slab's middle atoms, less the slab's r²SCAN+rVV10 Fermi level. The range is the span of those atoms' line-ups. That span is between single sites of a thin, relaxed slab, and isn't the mean's error. In 173 test designs the innermost atoms alone moved the mean by at most about 0.25 eV.", "bulk_HSE06_and_r2SCAN_edges_seconds_on_16_CPUs": 10, "crystals": ["LiCl is indexed in Fm-3m, with a = 5.080 Å, as DFT relaxed it. It started from the Crystallography Open Database's entry 1010326, which PET-MAD relaxed first."], "structure_relaxed_by_PET_MAD": {"cell_angstrom": [[7.184, 0.0, 0.0], [0.0, 15.24, 0.0], [0.0, 0.0, 27.483]], "elements": ["Cl", "Cl", "Cl", "Cl", "Cl", "Cl", "Li", "Li", "Li", "Li", "Li", "Li", "Cl", "Cl", "Cl", "Cl", "Cl", "Cl", "Li", "Li", "Li", "Li", "Li", "Li", "Cl", "Cl", "Cl", "Cl", "Cl", "Cl", "Li", "Li", "Li", "Li", "Li", "Li", "Cl", "Cl", "Cl", "Cl", "Cl", "Cl", "Li", "Li", "Li", "Li", "Li", "Li", "Cl", "Cl", "Cl", "Cl", "Cl", "Cl", "Li", "Li", "Li", "Li", "Li", "Li", "Pd", "Pd", "Pd", "Pd", "Pd", "Pd", "Pd", "Pd", "Pd", "Pd", "Pd", "Pd", "Pd", "Pd", "Pd", "Pd", "Pd", "Pd", "Pd", "Pd", "Pd", "Pd", "Pd", "Pd", "Pd", "Pd", "Pd", "Pd", "Pd", "Pd", "Pd", "Pd", "Pd", "Pd", "Pd", "Pd", "Pd", "Pd", "Pd", "Pd", "Pd", "Pd", "Pd", "Pd", "Pd", "Pd", "Pd", "Pd", "Pd", "Pd", "Pd", "Pd", "Pd", "Pd", "Pd", "Pd", "Pd", "Pd", "Pd", "Pd", "Pd", "Pd", "Pd", "Pd", "Pd", "Pd", "Pd", "Pd"], "positions_angstrom": [[7.176, 2.537, 5.5], [7.176, 7.617, 5.5], [7.176, 12.697, 5.5], [3.584, 2.537, 5.5], [3.584, 7.617, 5.5], [3.584, 12.697, 5.5], [7.179, 15.226, 5.786], [7.179, 5.066, 5.786], [7.179, 10.146, 5.786], [3.587, 15.226, 5.786], [3.587, 5.066, 5.786], [3.587, 10.146, 5.786], [1.79, 15.238, 7.337], [1.79, 5.078, 7.337], [1.79, 10.158, 7.337], [5.382, 15.238, 7.337], [5.382, 5.078, 7.337], [5.382, 10.158, 7.337], [1.779, 2.533, 7.188], [1.779, 7.612, 7.188], [1.779, 12.692, 7.188], [5.371, 2.533, 7.188], [5.371, 7.612, 7.188], [5.371, 12.692, 7.188], [0.0, 2.54, 9.146], [0.0, 7.62, 9.146], [0.0, 12.7, 9.146], [3.592, 2.54, 9.146], [3.592, 7.62, 9.146], [3.592, 12.7, 9.146], [0.0, 0.0, 9.146], [0.0, 5.08, 9.146], [0.0, 10.16, 9.146], [3.592, 0.0, 9.146], [3.592, 5.08, 9.146], [3.592, 10.16, 9.146], [1.809, 0.009, 10.979], [1.8, 5.092, 10.981], [1.797, 10.145, 10.993], [5.386, 0.018, 10.995], [5.383, 5.068, 10.981], [5.368, 10.167, 10.974], [1.823, 2.552, 10.935], [1.795, 7.61, 10.93], [1.806, 12.703, 10.926], [5.4, 2.556, 10.935], [5.366, 7.613, 10.924], [5.372, 12.709, 10.929], [7.255, 2.573, 12.719], [7.117, 7.619, 12.699], [7.186, 12.711, 12.678], [3.618, 2.564, 12.759], [3.589, 7.598, 12.719], [3.578, 12.702, 12.717], [7.192, 15.245, 12.64], [7.188, 5.083, 12.651], [7.175, 10.157, 12.618], [3.592, 15.219, 12.677], [3.593, 5.091, 12.672], [3.59, 10.157, 12.69], [8.127, 2.941, 15.142], [12.8, 2.035, 15.221], [10.259, 1.146, 15.166], [8.56, 5.635, 15.165], [13.205, 4.738, 15.18], [10.671, 3.844, 15.135], [9.002, 8.343, 15.215], [6.482, 7.435, 15.126], [11.106, 6.554, 15.107], [9.418, 11.005, 15.187], [6.884, 10.118, 15.24], [11.534, 9.235, 15.207], [9.852, 13.71, 15.147], [7.315, 12.809, 15.13], [11.963, 11.907, 15.169], [7.724, 15.495, 15.231], [12.379, 14.604, 15.184], [9.662, 2.591, 17.462], [7.138, 1.693, 17.5], [11.792, 0.795, 17.48], [10.118, 5.269, 17.42], [7.569, 4.38, 17.464], [12.206, 3.491, 17.484], [10.525, 7.958, 17.489], [7.992, 7.06, 17.484], [12.638, 6.185, 17.431], [10.948, 10.654, 17.48], [8.42, 9.761, 17.491], [13.066, 8.854, 17.483], [11.365, 13.343, 17.48], [8.822, 12.452, 17.464], [6.286, 11.56, 17.472], [9.275, 15.131, 17.453], [6.725, 14.233, 17.473], [11.215, 2.241, 19.736], [8.679, 1.344, 19.736], [6.144, 0.448, 19.736], [11.638, 4.93, 19.736], [9.102, 4.034, 19.736], [6.566, 3.137, 19.736], [12.06, 7.62, 19.736], [9.525, 6.723, 19.736], [6.989, 5.827, 19.736], [12.483, 10.309, 19.736], [9.947, 9.412, 19.736], [7.412, 8.516, 19.736], [12.905, 12.998, 19.736], [10.37, 12.102, 19.736], [7.834, 11.205, 19.736], [10.792, 14.791, 19.736], [8.257, 13.895, 19.736], [8.116, 2.838, 21.983], [12.764, 1.942, 21.983], [10.229, 1.046, 21.983], [8.538, 5.528, 21.983], [13.187, 4.631, 21.983], [10.651, 3.735, 21.983], [8.961, 8.217, 21.983], [6.426, 7.321, 21.983], [11.074, 6.424, 21.983], [9.384, 10.906, 21.983], [6.848, 10.01, 21.983], [11.497, 9.114, 21.983], [9.806, 13.596, 21.983], [7.271, 12.699, 21.983], [11.919, 11.803, 21.983], [7.693, 15.389, 21.983], [12.342, 14.492, 21.983]]}, "structure_relaxed_by_DFT": {"cell_angstrom": [[7.184, 0.0, 0.0], [0.0, 15.24, 0.0], [0.0, 0.0, 27.483]], "elements": ["Cl", "Cl", "Cl", "Cl", "Cl", "Cl", "Li", "Li", "Li", "Li", "Li", "Li", "Cl", "Cl", "Cl", "Cl", "Cl", "Cl", "Li", "Li", "Li", "Li", "Li", "Li", "Cl", "Cl", "Cl", "Cl", "Cl", "Cl", "Li", "Li", "Li", "Li", "Li", "Li", "Cl", "Cl", "Cl", "Cl", "Cl", "Cl", "Li", "Li", "Li", "Li", "Li", "Li", "Cl", "Cl", "Cl", "Cl", "Cl", "Cl", "Li", "Li", "Li", "Li", "Li", "Li", "Pd", "Pd", "Pd", "Pd", "Pd", "Pd", "Pd", "Pd", "Pd", "Pd", "Pd", "Pd", "Pd", "Pd", "Pd", "Pd", "Pd", "Pd", "Pd", "Pd", "Pd", "Pd", "Pd", "Pd", "Pd", "Pd", "Pd", "Pd", "Pd", "Pd", "Pd", "Pd", "Pd", "Pd", "Pd", "Pd", "Pd", "Pd", "Pd", "Pd", "Pd", "Pd", "Pd", "Pd", "Pd", "Pd", "Pd", "Pd", "Pd", "Pd", "Pd", "Pd", "Pd", "Pd", "Pd", "Pd", "Pd", "Pd", "Pd", "Pd", "Pd", "Pd", "Pd", "Pd", "Pd", "Pd", "Pd", "Pd"], "positions_angstrom": [[7.176, 2.537, 5.5], [7.176, 7.617, 5.5], [7.176, 12.697, 5.5], [3.584, 2.537, 5.5], [3.584, 7.617, 5.5], [3.584, 12.697, 5.5], [7.179, 15.226, 5.786], [7.179, 5.066, 5.786], [7.179, 10.146, 5.786], [3.587, 15.226, 5.786], [3.587, 5.066, 5.786], [3.587, 10.146, 5.786], [1.79, 15.238, 7.337], [1.79, 5.078, 7.337], [1.79, 10.158, 7.337], [5.382, 15.238, 7.337], [5.382, 5.078, 7.337], [5.382, 10.158, 7.337], [1.779, 2.533, 7.188], [1.779, 7.612, 7.188], [1.779, 12.692, 7.188], [5.371, 2.533, 7.188], [5.371, 7.612, 7.188], [5.371, 12.692, 7.188], [0.0, 2.54, 9.146], [0.0, 7.62, 9.146], [0.0, 12.7, 9.146], [3.592, 2.54, 9.146], [3.592, 7.62, 9.146], [3.592, 12.7, 9.146], [0.0, 0.0, 9.146], [0.0, 5.08, 9.146], [0.0, 10.16, 9.146], [3.592, 0.0, 9.146], [3.592, 5.08, 9.146], [3.592, 10.16, 9.146], [1.814, 0.004, 10.969], [1.798, 5.081, 10.951], [1.805, 10.146, 10.965], [5.386, 0.015, 10.966], [5.392, 5.073, 10.951], [5.373, 10.161, 10.962], [1.821, 2.542, 10.973], [1.79, 7.601, 10.968], [1.817, 12.704, 10.96], [5.399, 2.558, 10.976], [5.364, 7.612, 10.959], [5.374, 12.701, 10.962], [7.236, 2.557, 12.676], [7.129, 7.615, 12.654], [7.201, 12.703, 12.633], [3.613, 2.569, 12.711], [3.578, 7.581, 12.683], [3.606, 12.698, 12.682], [7.166, 15.23, 12.632], [7.197, 5.085, 12.663], [7.192, 10.162, 12.608], [3.608, 15.211, 12.687], [3.597, 5.094, 12.638], [3.585, 10.168, 12.695], [8.126, 2.943, 15.127], [12.796, 2.044, 15.185], [10.258, 1.147, 15.166], [8.561, 5.633, 15.167], [13.203, 4.749, 15.184], [10.672, 3.848, 15.136], [8.996, 8.342, 15.19], [6.476, 7.441, 15.114], [11.097, 6.552, 15.108], [9.404, 11.005, 15.177], [6.873, 10.124, 15.226], [11.528, 9.24, 15.202], [9.839, 13.712, 15.141], [7.295, 12.81, 15.118], [11.94, 11.912, 15.141], [7.726, 15.493, 15.219], [12.372, 14.613, 15.18], [9.667, 2.594, 17.437], [7.143, 1.695, 17.464], [11.797, 0.799, 17.452], [10.12, 5.274, 17.408], [7.57, 4.377, 17.441], [12.209, 3.486, 17.454], [10.524, 7.96, 17.458], [7.988, 7.064, 17.451], [12.635, 6.189, 17.415], [10.951, 10.658, 17.45], [8.42, 9.758, 17.463], [13.068, 8.852, 17.455], [11.365, 13.344, 17.448], [8.824, 12.455, 17.437], [6.287, 11.567, 17.44], [9.278, 15.133, 17.436], [6.728, 14.233, 17.447], [11.214, 2.237, 19.701], [8.679, 1.34, 19.701], [6.143, 0.444, 19.701], [11.637, 4.926, 19.701], [9.101, 4.03, 19.701], [6.566, 3.133, 19.701], [12.059, 7.616, 19.701], [9.524, 6.719, 19.701], [6.988, 5.823, 19.701], [12.482, 10.305, 19.701], [9.946, 9.408, 19.701], [7.411, 8.512, 19.701], [12.905, 12.994, 19.701], [10.369, 12.098, 19.701], [7.834, 11.201, 19.701], [10.792, 14.787, 19.701], [8.256, 13.891, 19.701], [8.115, 2.834, 21.948], [12.764, 1.938, 21.948], [10.228, 1.042, 21.948], [8.538, 5.524, 21.948], [13.186, 4.627, 21.948], [10.651, 3.731, 21.948], [8.96, 8.213, 21.948], [6.425, 7.317, 21.948], [11.073, 6.42, 21.948], [9.383, 10.902, 21.948], [6.848, 10.006, 21.948], [11.496, 9.11, 21.948], [9.806, 13.592, 21.948], [7.27, 12.695, 21.948], [11.918, 11.799, 21.948], [7.693, 15.385, 21.948], [12.341, 14.488, 21.948]]}, "run_times": ["search of a film's placings with PET-MAD (128 atoms): 56 s on 16 vCPUs (AMD EPYC).", "r²SCAN+rVV10 relaxation of a slab, 5 runs (60 to 128 atoms): 33 to 197 s each on 16 vCPUs (AMD EPYC).", "r²SCAN+rVV10 levels of a slab (128 atoms): 90 s on 16 vCPUs (AMD EPYC)."]}